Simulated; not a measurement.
{"formula": "Sc3PdGaAl2Ge2", "space_group": "Amm2", "property": "plasma frequency and Fermi velocity", "method": {"name": "r²SCAN", "program": "The DFT code and BoltzTraP2 26.3.1", "known_error": "In our tests on 28 metals, its plasma frequencies missed the measured ones by 13% in the median and were mostly too high, most of all in the magnets Fe and FeSn, at 1.7 and 2.6 times the measured."}, "notes": ["BoltzTraP2 interpolated the bands from 230 irreducible k-points. The sums over the Fermi surface are at 300 K, without spin–orbit coupling. The plasma frequency is Drude's, unscreened. All electrons are taken to have one mean free path λ, which isn't calculated. Correlations that make electrons heavier are left out."], "values": {"plasma_frequency_eV": 3.0, "rms_fermi_velocity_1e5_m_per_s": 3.9, "resistivity_times_mean_free_path_1e-16_ohm_m2": 22.5, "lowest_plasma_frequency_eV": 2.58, "highest_plasma_frequency_eV": 3.23, "resistivity_times_mean_free_path_along_best_axis_1e-16_ohm_m2": 19.5, "resistivity_times_mean_free_path_along_worst_axis_1e-16_ohm_m2": 29.7}, "structure": {"cell": {"a": 4.065, "b": 11.502, "c": 6.71}, "sites": [["Sc", "2a", 0, 0, 0], ["Sc", "4d", 0, 0.2074, 0.3691], ["Pd", "2a", 0, 0, 0.5846], ["Ga", "2b", 0.5, 0, 0.3382], ["Al", "4e", 0.5, 0.1188, 0.7013], ["Ge", "4e", 0.5, 0.1691, 0.0775]], "relaxed_in": "r²SCAN", "starting_structure": "a calculated one from the Open Quantum Materials Database"}, "ground_state": {"method": "r²SCAN", "program": "dft", "energy_above_hull_meV_per_atom": 6, "magnetic_order": "none"}, "notes_on_the_results": {"notes": ["The plasma frequency is 3.23 eV along b, 3.13 along c and 2.58 along a, with a root mean square of 3.00. On their own k-mesh, these sums have 0.39 states per eV and atom at the Fermi level.", "The resistivity times λ is 19.5 × 10⁻¹⁶ Ω m² along b, 20.8 along c and 29.7 along a, with a harmonic mean of 22.5."]}, "run_times": {"this_property": ["r²SCAN single point with band energies (9 atoms, 288 k-points, bands at 92 k-points): 31 s on 4 vCPUs (AMD EPYC).", "r²SCAN single point with band energies, 2 runs (9 atoms, 288 k-points): 11 s (bands at 230 k-points) and 24 s (bands at 320 k-points) on 16 vCPUs (AMD EPYC).", "BoltzTraP2, band interpolation and Boltzmann transport, 2 runs (9 atoms, 5 bands): 3 s (92 irreducible k-points) and 3 s (230 irreducible k-points) on 4 vCPUs (Intel Xeon).", "Together these used 12 vCPU-minutes."]}}